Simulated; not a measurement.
{"formula": "La3CuAl", "space_group": "C2/m", "property": "optical response and colour of a metal", "method": {"name": "r²SCAN", "program": "dft", "known_error": "In our tests on 21 metals, its reflectance near 633 nm missed the measured one by 4 percentage points in the median, but by 19 to 28 in copper, TiN and AuAl₂, and in an earlier test by 38 in VN."}, "notes": ["The spectrum is that of independent particles, without local fields or spin–orbit coupling. The free electrons' damping isn't calculated, but taken as 0.1 eV. The transitions between bands are smeared by 0.1 eV, and their lifetimes, which would smooth peaks and dips, are left out.", "A reflectance is a flat surface's at normal incidence, and the colour is that of its mirror reflection in daylight. They and ε are means over polarisations. The film is free-standing and has that mean ε, and the sunlight is AM1.5G. The sphere is far smaller than the wavelength, and a value for a range is a mean over photon energy.", "r²SCAN puts the filled d bands of Cu too high, so any transitions from them begin too low, in a true metal by some tenths of an eV. r²SCAN misplaces the f levels of La, so the transitions from or to them are unreliable.", "The lowest plasmon is taken as the first energy at which ε₁ rises through zero with an ε₂ under 2, or under 5 if that zero is sharp. The strongest peak of energy loss can lie far higher. Over 8 eV ε₁ often grazes zero, so the plasmon can be many eV wide, and another zero could have counted. Its energy hasn't been tested against measurement."], "values": {"unscreened_plasma_energy_of_free_electrons_eV": 2.45, "least_unscreened_plasma_energy_over_polarisations_eV": 2.27, "polarisation_of_plasmon_and_onset": "in the direction in which the crystal conducts best", "lowest_plasmon_eV": 11.56, "interband_onset_eV": null, "reflectance_percent": {"450 nm": 60, "550 nm": 62, "633 nm": 61, "650 nm": 62}, "permittivity_at_633_nm": {"ε1": -6.6, "ε2": 21}, "interband_ε2": {"0.5 eV": 81, "0.75 eV": 63, "1 eV": 47, "1.25 eV": 34, "1.5 eV": 29, "2 eV": 21, "3 eV": 9.4, "5 eV": 5.1}, "plasmonic_quality_−ε1/ε2_at_633_nm": 0.31, "colour_CIELAB": {"L*": 83, "a*": -1, "b*": 2, "C*": 2}, "sunlight_absorbed_by_an_opaque_piece_percent": 36, "daylight_through_a_10_nm_film_percent": 23, "width_of_hyperbolic_range_eV": 0.0, "absorption_of_a_small_sphere_in_water_um2_per_um3": {"400 to 700 nm": 18, "700 to 1350 nm": 4.5}, "mean_interband_ε2_from_800_to_2500_nm": 48}, "structure": {"cell": {"a": 11.842, "b": 5.013, "c": 9.7, "beta": 102}, "sites": [["La", "4i", 0.0409, 0, 0.3274], ["La", "4i", 0.2688, 0, 0.6927], ["La", "4i", 0.3736, 0, 0.0794], ["Cu", "4i", 0.1038, 0, 0.058], ["Al", "4i", 0.3934, 0, 0.4208]], "relaxed_in": "r²SCAN", "starting_structure": "a calculated one from the Alexandria database"}, "ground_state": {"method": "r²SCAN", "program": "dft", "energy_above_hull_meV_per_atom": 34, "magnetic_order": "none"}, "notes_on_the_results": {"notes": ["The free electrons' plasma energy is 2.45 eV (2.7 at 33° from a, 2.4 along b and 2.3 at 21° from c). The plasmon is given for light polarised in the direction in which the crystal conducts best. With the transitions between bands, the lowest plasmon lies at 11.56 eV, where that polarisation's ε₁ rises through zero and ε₂, with the free electrons' part, is 0.46.", "For light polarised in the direction in which the crystal conducts best, the ε₂ of the transitions between bands is already over 1 at 0.3 eV, the lowest energy that is looked at, so no onset is given. A clear window, in which it stays under 1 just above the plasmon, is looked for only where the plasmon lies under 5 eV.", "At 633 nm, depending on the polarisation, the reflectance runs from 57 to 65%, a contrast of 8 points.", "The absorption of a small sphere of it in water has no strong, clear peak between 0.5 and 5 eV, but rises to 101 μm² per μm³ by 5 eV. The sphere's plasmon needs ε₁ near −3.5 and a small ε₂.", "From 0.3 eV, the lowest energy that is looked at, to 0.81 eV, ε₁ is negative for one polarisation and positive for another, and that is the widest of several such stretches. But to count as hyperbolic it has to be larger in size than ε₂ in both, and no such range is 0.05 eV wide. Within that stretch it comes nearest at 0.45 eV, where ε is −7.7 + 77i along b and 8.6 + 97i at 32° from a."]}, "run_times": {"this_property": ["r²SCAN single point with independent-particle optics (10 atoms, 240 k-points, 205 bands, k·p interpolation between the k-points): 66 s on 16 vCPUs (AMD EPYC)."]}}